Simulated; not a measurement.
{"step": "cyclo[CCHCHCHCH]* → cyclo[CCCHCHCH]* + H*", "face": "C54-TiSi₂(131)", "about": "Part of a network of reactions for the thermal atomic layer deposition of TiSi2 on itself. The slab was cut from the crystal at rev-vdW-DF2's lattice (a = 4.805, b = 8.267, c = 8.541 Å), and is 7.5 Å thick, with its lowest 50% of atoms held and Si and Ti outermost. In rev-vdW-DF2 its surface energy is 10% above that of the lowest face that was tried, (111), at chemical potentials midway between those of the film's equilibria with its two neighbouring solids. In rev-vdW-DF2's tests of this slab with Cl, CO and an adatom, a finer k-mesh than the energies' moved an energy of adsorption by up to 0.01 eV (0.8%), a wider cell (where the site was the same) by 0.008 eV (0.5%), and more held layers by 0.01 eV (0.7%), where the percentages are of those energies' mean size. By rev-vdW-DF2's static energies this ending would take up more Si even at the film's Si-poor limit, so a lone fragment here binds to a face that would probably be partly covered. The film is taken to be this form of the crystal, though it may grow in another, or be amorphous.", "method": "Plane-wave PAW DFT in our DFT code. rev-vdW-DF2 made the structures and vibrations, from starts that learned potentials proposed, and r²SCAN+rVV10, optB88-vdW and RPBE are single points on those structures. optB88-vdW is close kin to rev-vdW-DF2, so their agreement shows little, and RPBE has no dispersion, so it binds large fragments too weakly. A star marks what is adsorbed. Each fragment is alone in its cell on a clean face, where a film that grows is crowded and rough. Energies are electronic, with no zero-point energy unless they say so. The slab is Ti24Si48, with its lowest 36 atoms held, in a cell of 1.11 nm² by 25 Å, with a dipole correction. Its k-mesh is 2×2 shifted for structures and 3×3 shifted for energies, which are extrapolated from a Gaussian smearing of 0.2 eV. Each energy had a search for lower electronic states. rev-vdW-DF2's also tested for a magnet, and the other methods have spin only where it found one. Wavenumbers are with the slab held still, so by the reduced mass the stretch of a bond to one of its atoms is too low, by up to about half where that atom is much the lighter. Reactants and products are each at their lowest found, and apart, from runs that aren't among those timed here. Atoms count as bonded within 1.22 times the sum of their covalent radii plus 0.1 Å, and hollows of different stacking aren't told apart.", "search": "The learned potential PET-MAD began 18 scans and 40 guesses with the bonds half made, and refined the lowest, which it also tried at 24 other places. Another learned potential climbed from 32 copies of the lowest tops. DFT tried 3 of the lowest paths, and a lower one may exist. Moves between sites and conformers are taken to be faster than the step. One calculator jumped between all these structures, which is the likely cause of any warning on its trajectory's energy.", "known_errors": ["Against 15 barriers of small molecules on Ru, Rh, Ir and NiAl, derived from measurements (three are those of functionals that match molecular beams, one of them RPBE), the mean absolute error was 0.41 eV (46% of the mean size) in rev-vdW-DF2, 0.50 (55%) in r²SCAN+rVV10, 0.35 (39%) in optB88-vdW and 0.16 (18%) in RPBE. On average rev-vdW-DF2 put the 7 from the gas 0.56 eV (77%) too low, the 5 splittings on the surface 0.29 eV (31%) too low and the 3 recombinations 0.28 eV (22%) too high. In rev-vdW-DF2, 29 differences between them of over 0.2 eV (0.87 on average) were 58% off, and 86% had the right sign. So rev-vdW-DF2 missed our pass mark (0.2 eV and 25%, with differences under 50% off and 85% right in sign). RPBE met it. Trends between faces are barely tested. No measured case had a halogen, a precursor or a large ligand, or was on Mo or a silicide.", "A random 162 steps were searched again on PET-MAD alone, about three times as hard and from another seed. In rev-vdW-DF2 its top was over 0.1 eV lower (about 14% of a typical barrier) in 24, and that much higher in 11. Only 10 of the lower ones were converged saddles that lead to the products, and those were at most 0.5 eV lower.", "As a test of the program alone, VASP made r²SCAN+rVV10 single points on the same structures for 1099 steps of smaller fragments without spin. Its barriers differed from our DFT code's by a mean 0.004 eV (0.6% of their mean size), and by at most 0.03."], "outcome": "The top is a saddle that was converged on DFT's forces, with a negative curvature along its mode. DFT relaxations from its two sides gave the structures before and after it. Those could stop at 0.05 eV/Å, so either may be a shelf and no true minimum.", "top_above_the_reactants_eV": {"rev-vdW-DF2": 0.95, "r²SCAN+rVV10": 0.94, "optB88-vdW": 1.03, "RPBE": 1.13, "range": "0.19 eV, 19% of their mean size (0.09 eV without RPBE)"}, "reaction_energy_eV": {"rev-vdW-DF2": 0.05, "r²SCAN+rVV10": 0.01, "optB88-vdW": 0.09, "RPBE": 0.23, "range": "0.22 eV, of values near zero (0.08 eV without RPBE)", "signs": "too near zero to tell"}, "rates": {"about": "By transition-state theory, at kT/h over the highest in free energy of the top and the two sides, with no tunnelling, diffusion or count of equivalent paths. Where two fragments meet, a constant is per site, and is to be multiplied by both coverages. The adsorbate's atoms vibrate harmonically on a rigid slab, with imaginary modes and those under 50 cm⁻¹ raised to that, which understates the entropy of what is loosely bound.", "°C": [200, 300, 400], "forward": {"rev-vdW-DF2_zero_point_change_to_the_top_eV": -0.19, "rev-vdW-DF2_prefactor_over_the_top_at_300_°C_per_s": "8.1e+12", "log10_rate_constant_per_s": {"rev-vdW-DF2": [4.8, 6.3, 7.3], "r²SCAN+rVV10": [4.9, 6.4, 7.4], "optB88-vdW": [3.9, 5.6, 6.7], "RPBE": [2.9, 4.7, 6.0], "range": [2.0, 1.7, 1.4], "range_without_RPBE": [1.0, 0.8, 0.7]}}, "backward": {"rev-vdW-DF2_zero_point_change_to_the_top_eV": -0.05, "rev-vdW-DF2_prefactor_over_the_top_at_300_°C_per_s": "1.3e+13", "log10_rate_constant_per_s": {"rev-vdW-DF2": [4.0, 5.7, 6.8], "r²SCAN+rVV10": [3.7, 5.4, 6.6], "optB88-vdW": [3.6, 5.3, 6.5], "RPBE": [4.1, 5.7, 6.9], "range": [0.5, 0.4, 0.4], "range_without_RPBE": [0.4, 0.4, 0.3]}}}, "in_rev-vdW-DF2": {"apart": {"cyclo[CCHCHCHCH]*": "C to 1 Si and 1 Ti; C to 1 Ti (×4)", "cyclo[CCCHCHCH]*": "C to 1 Si and 1 Ti (×2); C to 1 Ti (×3)", "H*": "H to 2 Ti"}, "along_the_path": {"before": {"eV_against_the_top_on_the_structures_mesh": -0.96, "parting_C2–H3_Å": 1.09, "bonded": "C to 1 Si and 1 Ti; C to 1 Ti (×4)"}, "top": {"eV_against_the_top_on_the_structures_mesh": 0.0, "parting_C2–H3_Å": 1.44, "bonded": "C to 1 Si and 1 Ti (×2); H to 1 Ti; C to 1 Ti (×3)"}, "after": {"eV_against_the_top_on_the_structures_mesh": -0.68, "parting_C2–H3_Å": 2.41, "bonded": "C to 1 Si and 1 Ti (×2); H to 1 Si and 1 Ti; C to 1 Ti (×3)"}}, "at_the_top": {"bonds_to_the_slab_Å": {"C1–Si(s)": [1.84], "C1–Ti(s)": [2.25], "C2–Si(s)": [2.06], "C2–Ti(s)": [2.34], "H3–Ti(s)": [1.91], "C4–Ti(s)": [2.46], "C6–Ti(s)": [2.46], "C8–Ti(s)": [2.36]}, "own_bonds_Å": {"C1–C2": 1.47, "C2–C4": 1.46, "C4–H5": 1.09, "C4–C6": 1.42, "C6–H7": 1.09, "C1–C8": 1.43, "C6–C8": 1.41, "C8–H9": 1.09}, "bader_charge_e": -1.81, "bader_charges_e": {"C1": -0.86, "C2": -0.59, "H3": -0.14, "C4": -0.15, "H5": 0.05, "C6": -0.11, "H7": 0.06, "C8": -0.14, "H9": 0.06}, "work_function_eV": {"clean": 4.38, "with_it": 4.19}, "d_band_centre_of_the_bonded_atoms_when_clean_eV": 0.95, "largest_move_of_a_slab_atom_Å": 0.26, "wavenumbers_cm-1": "1091i 138 196 240 291 343 377 566 630 681 764 786 822 841 860 986 1045 1068 1124 1182 1277 1365 1374 1389 3101 3121 3134", "structure_Å": "C1 0.00 0.00 1.21; C2 0.13 -1.46 1.05; H3 -1.27 -1.74 0.92; C4 1.27 -1.82 1.90; H5 1.65 -2.82 2.05; C6 1.79 -0.65 2.51; H7 2.64 -0.62 3.19; C8 1.01 0.46 2.11; H9 1.14 1.49 2.44; Si(s) -0.79 1.06 -0.08; Ti(s) 1.93 -0.31 0.08; Si(s) 0.57 -2.23 -0.81; Ti(s) -1.55 -3.36 -0.05"}}, "run_times": ["a search for a fragment's poses with the learned potential PET-MAD (81 atoms): 698 s on 16 vCPUs (AMD EPYC).", "a search for a step's saddles with the learned potential PET-MAD (81 atoms): 774 s on 16 vCPUs (Intel Xeon).", "rev-vdW-DF2 search for a saddle and its ends in our DFT code, with the learned potential PET-MAD choosing the steps, 2 runs (81 atoms): 369 to 987 s each on 16 vCPUs (Intel Xeon).", "rev-vdW-DF2 relaxation of a slab in our DFT code (72 atoms): 31 s on 16 vCPUs (AMD EPYC).", "rev-vdW-DF2 single point on a slab in our DFT code, with a search for lower electronic states, 3 runs (72 to 81 atoms): 14 to 492 s each on 16 vCPUs (AMD EPYC, Intel Xeon).", "r²SCAN+rVV10 single point on a slab in our DFT code, with a search for lower electronic states, 2 runs (72 to 81 atoms): 104 to 224 s each on 16 vCPUs (AMD EPYC, Intel Xeon).", "optB88-vdW single point on a slab in our DFT code, with a search for lower electronic states, 2 runs (72 to 81 atoms): 31 to 67 s each on 16 vCPUs (AMD EPYC).", "RPBE single point on a slab in our DFT code, with a search for lower electronic states, 2 runs (72 to 81 atoms): 40 to 100 s each on 16 vCPUs (Intel Xeon).", "searches for saddles and their ends with a learned potential, and not DFT (81 atoms): 17 s on one shared H100.", "rev-vdW-DF2 force constants of an adsorbate by finite differences in our DFT code, 2 runs (81 atoms): 284 to 321 s each on 16 vCPUs (AMD EPYC)."]}